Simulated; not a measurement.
{"material": "amorphous Si₀.₈Ta₀.₂O₁.₂₈N₀.₅₅ on GaN", "family": "amorphous insulators on GaN and silicon carbide", "design": {"channel": "GaN", "host": "Si", "guest": "Ta", "share": 0.2, "nitrogen": 0.3}, "what": "one periodic stack of amorphous Si₀.₈Ta₀.₂O₁.₂₈N₀.₅₅ and GaN(0001), with two interfaces", "formula": "Ga120Ta9H18N147O63Si36", "method": "Quenched from the melt with the learned potential PET-MAD, and partly relaxed in r²SCAN with the channel's inner planes held. The barriers use this stack's line-up, HSE06 edges for the channel, and dielectric-dependent PBE0 edges for the vibrating glass. The channel is two mirrored halves, whose backs are capped with hydrogen and face each other across a gap.", "check_against_measurements": {"summary": "Barriers for holes were compared with 18 photoemission values from three groups, mostly of simple oxides on GaN. A change of insulator within one group's values was 0.63 eV off, against 1.03 eV for predicting no change, but among the metal oxides alone it was hardly better than predicting no change. Barriers for electrons failed the same check (1.6 eV off, no better than no change), and oxynitrides, the interface's own dipole and the other properties are unchecked.", "properties": {"barrier for holes": {"bar": "missed, with an error in a change of 0.63 eV, where 0.5 was allowed and predicting no change gives 1.03", "least_change_taken_as_resolved": "0.65 eV"}}, "failed": {"barrier for electrons": "an error in a change of 1.63 eV, against a bar of 0.50 and 1.60 for predicting no change"}}, "known_limit": "Against 12 measured cases on GaN and SiC, ten of this method's conduction edges were within about 0.8 eV, as often high as low. MgO's was about 3 eV too low, and that of an oxide of Al and Ti 1.5 eV too high. So a change in the barrier for electrons between insulators was no better than predicting none.", "caveats": ["By our own rule, a cell is partly crystallised if its cations' strongest Bragg peak is over half a perfect crystal's. Glassy ones have 0.15 to 0.4 of it, and some lie between.", "The hybrid's gaps of these glasses can miss those of real films by about 2 eV either way. Silica's is 9.9 eV against a measured 8.9 (Afanas'ev and Stesmans, 2000), and MgO's barriers on GaN are 2.3 eV for holes and 0.1 for electrons, against a measured 1.2 and 2.8 (Supardan and colleagues, 2019)."], "against_photoemission": "This very pair wasn't compared. In the check's SiO₂ on GaN, the barrier for holes is within 0.1 eV of the median of 2 series of measurements (whose values span 1.2 eV). Nitrogen moves the valence edge, and this design may miss by another amount.", "quench_ps": 13.8, "partly_crystallised": false, "strongest_bragg_peak_of_the_cations": 0.197, "barriers_ev": {"electrons": 2.763, "holes": 0.03}, "r2scan_gap_at_one_k_point_ev": 0.643, "largest_force_left_ev_angstrom": 0.097, "structure_from_learned_potential": {"lattice_angstrom": [[9.567, 5.524, 0.0], [-9.567, 5.524, 0.0], [0.0, 0.0, 46.615]], "sites_fractional": [["Ga", 0.9957, 0.4954, 0.6028], ["Ga", 0.162, 0.8261, 0.6013], ["Ga", 0.9988, 0.0011, 0.5981], ["Ga", 0.1687, 0.3338, 0.5966], ["Ga", 0.3309, 0.6619, 0.6016], ["Ga", 0.335, 0.1646, 0.5987], ["Ga", 0.5034, 0.5017, 0.5966], ["Ga", 0.6682, 0.8364, 0.601], ["Ga", 0.5022, 0.0118, 0.6024], ["Ga", 0.669, 0.3389, 0.6108], ["Ga", 0.8332, 0.6709, 0.6006], ["Ga", 0.8338, 0.1655, 0.6079], ["N", 0.1635, 0.6602, 0.5883], ["N", 0.3289, 0.9946, 0.5879], ["N", 0.1698, 0.1662, 0.5861], ["N", 0.334, 0.5001, 0.5852], ["N", 0.4975, 0.8376, 0.5905], ["N", 0.505, 0.3294, 0.5889], ["N", 0.6682, 0.6729, 0.5857], ["N", 0.8327, 0.0048, 0.5876], ["N", 0.6744, 0.1767, 0.5911], ["N", 0.8296, 0.4997, 0.59], ["N", 0.0012, 0.8339, 0.5871], ["N", 0.9975, 0.3282, 0.589], ["Ga", 0.1656, 0.6648, 0.5463], ["Ga", 0.3327, 0.9983, 0.5458], ["Ga", 0.1672, 0.1663, 0.5446], ["Ga", 0.3336, 0.5007, 0.5444], ["Ga", 0.4997, 0.8342, 0.5469], ["Ga", 0.5026, 0.3322, 0.5464], ["Ga", 0.6679, 0.6687, 0.5449], ["Ga", 0.8325, 0.0018, 0.5461], ["Ga", 0.6696, 0.1702, 0.5483], ["Ga", 0.8314, 0.4986, 0.5475], ["Ga", 1.0, 0.8326, 0.5455], ["Ga", 0.9975, 0.3317, 0.5466], ["N", 0.0, 0.5, 0.5325], ["N", 0.1667, 0.8333, 0.5325], ["N", 0.0, 0.0, 0.5325], ["N", 0.1667, 0.3333, 0.5325], ["N", 0.3333, 0.6667, 0.5325], ["N", 0.3333, 0.1667, 0.5325], ["N", 0.5, 0.5, 0.5325], ["N", 0.6667, 0.8333, 0.5325], ["N", 0.5, 0.0, 0.5325], ["N", 0.6667, 0.3333, 0.5325], ["N", 0.8333, 0.6667, 0.5325], ["N", 0.8333, 0.1667, 0.5325], ["Ga", 0.0, 0.5, 0.4905], ["Ga", 0.1667, 0.8333, 0.4905], ["Ga", 0.0, 0.0, 0.4905], ["Ga", 0.1667, 0.3333, 0.4905], ["Ga", 0.3333, 0.6667, 0.4905], ["Ga", 0.3333, 0.1667, 0.4905], ["Ga", 0.5, 0.5, 0.4905], ["Ga", 0.6667, 0.8333, 0.4905], ["Ga", 0.5, 0.0, 0.4905], ["Ga", 0.6667, 0.3333, 0.4905], ["Ga", 0.8333, 0.6667, 0.4905], ["Ga", 0.8333, 0.1667, 0.4905], ["N", 0.1667, 0.6667, 0.4767], ["N", 0.3333, 1.0, 0.4767], ["N", 0.1667, 0.1667, 0.4767], ["N", 0.3333, 0.5, 0.4767], ["N", 0.5, 0.8333, 0.4767], ["N", 0.5, 0.3333, 0.4767], ["N", 0.6667, 0.6667, 0.4767], ["N", 0.8333, 1.0, 0.4767], ["N", 0.6667, 0.1667, 0.4767], ["N", 0.8333, 0.5, 0.4767], ["N", 0.0, 0.8333, 0.4767], ["N", 1.0, 0.3333, 0.4767], ["Ga", 0.1667, 0.6667, 0.4348], ["Ga", 0.3333, 1.0, 0.4348], ["Ga", 0.1667, 0.1667, 0.4348], ["Ga", 0.3333, 0.5, 0.4348], ["Ga", 0.5, 0.8333, 0.4348], ["Ga", 0.5, 0.3333, 0.4348], ["Ga", 0.6667, 0.6667, 0.4348], ["Ga", 0.8333, 1.0, 0.4348], ["Ga", 0.6667, 0.1667, 0.4348], ["Ga", 0.8333, 0.5, 0.4348], ["Ga", 0.0, 0.8333, 0.4348], ["Ga", 1.0, 0.3333, 0.4348], ["N", 0.0, 0.5, 0.421], ["N", 0.1667, 0.8333, 0.421], ["N", 0.0, 0.0, 0.421], ["N", 0.1667, 0.3333, 0.421], ["N", 0.3333, 0.6667, 0.421], ["N", 0.3333, 0.1667, 0.421], ["N", 0.5, 0.5, 0.421], ["N", 0.6667, 0.8333, 0.421], ["N", 0.5, 0.0, 0.421], ["N", 0.6667, 0.3333, 0.421], ["N", 0.8333, 0.6667, 0.421], ["N", 0.8333, 0.1667, 0.421], ["Ga", 0.0, 0.5, 0.379], ["Ga", 0.1667, 0.8333, 0.379], ["Ga", 0.0, 0.0, 0.379], ["Ga", 0.1667, 0.3333, 0.379], ["Ga", 0.3333, 0.6667, 0.379], ["Ga", 0.3333, 0.1667, 0.379], ["Ga", 0.5, 0.5, 0.379], ["Ga", 0.6667, 0.8333, 0.379], ["Ga", 0.5, 0.0, 0.379], ["Ga", 0.6667, 0.3333, 0.379], ["Ga", 0.8333, 0.6667, 0.379], ["Ga", 0.8333, 0.1667, 0.379], ["N", 0.1667, 0.6667, 0.3653], ["N", 0.3333, 1.0, 0.3653], ["N", 0.1667, 0.1667, 0.3653], ["N", 0.3333, 0.5, 0.3653], ["N", 0.5, 0.8333, 0.3653], ["N", 0.5, 0.3333, 0.3653], ["N", 0.6667, 0.6667, 0.3653], ["N", 0.8333, 1.0, 0.3653], ["N", 0.6667, 0.1667, 0.3653], ["N", 0.8333, 0.5, 0.3653], ["N", 0.0, 0.8333, 0.3653], ["N", 1.0, 0.3333, 0.3653], ["H", 0.3333, 1.0, 0.3434], ["H", 0.1667, 0.1667, 0.3434], ["H", 0.3333, 0.5, 0.3434], ["H", 0.5, 0.8333, 0.3434], ["H", 0.6667, 0.6667, 0.3434], ["H", 0.6667, 0.1667, 0.3434], ["H", 0.8333, 0.5, 0.3434], ["H", 0.0, 0.8333, 0.3434], ["H", 1.0, 0.3333, 0.3434], ["Ga", 0.9971, 0.5007, 0.0008], ["Ga", 0.167, 0.8383, 0.0058], ["Ga", 0.0029, 0.0007, 0.0011], ["Ga", 0.1762, 0.3405, 0.999], ["Ga", 0.3398, 0.6699, 0.002], ["Ga", 0.3318, 0.1787, 0.9986], ["Ga", 0.5131, 0.5072, 0.0021], ["Ga", 0.6673, 0.8406, 0.0023], ["Ga", 0.5019, 0.9982, 0.998], ["Ga", 0.667, 0.3323, 0.0069], ["Ga", 0.8403, 0.6713, 0.994], ["Ga", 0.8371, 0.1609, 0.9984], ["N", 0.1662, 0.6678, 0.0126], ["N", 0.3343, 0.0085, 0.0121], ["N", 0.1648, 0.1709, 0.0141], ["N", 0.3406, 0.502, 0.014], ["N", 0.4972, 0.8372, 0.0159], ["N", 0.5022, 0.3328, 0.0156], ["N", 0.68, 0.678, 0.013], ["N", 0.8401, 0.003, 0.0153], ["N", 0.6701, 0.1653, 0.0126], ["N", 0.8322, 0.5045, 0.0127], ["N", 0.9979, 0.8299, 0.0147], ["N", 0.0038, 0.337, 0.013], ["Ga", 0.1668, 0.6659, 0.0562], ["Ga", 0.3352, 0.0031, 0.0555], ["Ga", 0.1661, 0.1673, 0.0557], ["Ga", 0.3336, 0.4992, 0.0559], ["Ga", 0.4999, 0.8342, 0.0567], ["Ga", 0.4987, 0.3327, 0.057], ["Ga", 0.6699, 0.6692, 0.0552], ["Ga", 0.8348, 0.0009, 0.0563], ["Ga", 0.6674, 0.1644, 0.0558], ["Ga", 0.8345, 0.5031, 0.056], ["Ga", 0.9977, 0.8324, 0.0563], ["Ga", 0.0004, 0.3326, 0.0551], ["N", 0.0, 0.5, 0.0694], ["N", 0.1667, 0.8333, 0.0694], ["N", 0.0, 0.0, 0.0694], ["N", 0.1667, 0.3333, 0.0694], ["N", 0.3333, 0.6667, 0.0694], ["N", 0.3333, 0.1667, 0.0694], ["N", 0.5, 0.5, 0.0694], ["N", 0.6667, 0.8333, 0.0694], ["N", 0.5, 0.0, 0.0694], ["N", 0.6667, 0.3333, 0.0694], ["N", 0.8333, 0.6667, 0.0694], ["N", 0.8333, 0.1667, 0.0694], ["Ga", 0.0, 0.5, 0.1114], ["Ga", 0.1667, 0.8333, 0.1114], ["Ga", 0.0, 0.0, 0.1114], ["Ga", 0.1667, 0.3333, 0.1114], ["Ga", 0.3333, 0.6667, 0.1114], ["Ga", 0.3333, 0.1667, 0.1114], ["Ga", 0.5, 0.5, 0.1114], ["Ga", 0.6667, 0.8333, 0.1114], ["Ga", 0.5, 0.0, 0.1114], ["Ga", 0.6667, 0.3333, 0.1114], ["Ga", 0.8333, 0.6667, 0.1114], ["Ga", 0.8333, 0.1667, 0.1114], ["N", 0.1667, 0.6667, 0.1252], ["N", 0.3333, 1.0, 0.1252], ["N", 0.1667, 0.1667, 0.1252], ["N", 0.3333, 0.5, 0.1252], ["N", 0.5, 0.8333, 0.1252], ["N", 0.5, 0.3333, 0.1252], ["N", 0.6667, 0.6667, 0.1252], ["N", 0.8333, 1.0, 0.1252], ["N", 0.6667, 0.1667, 0.1252], ["N", 0.8333, 0.5, 0.1252], ["N", 0.0, 0.8333, 0.1252], ["N", 1.0, 0.3333, 0.1252], ["Ga", 0.1667, 0.6667, 0.1671], ["Ga", 0.3333, 1.0, 0.1671], ["Ga", 0.1667, 0.1667, 0.1671], ["Ga", 0.3333, 0.5, 0.1671], ["Ga", 0.5, 0.8333, 0.1671], ["Ga", 0.5, 0.3333, 0.1671], ["Ga", 0.6667, 0.6667, 0.1671], ["Ga", 0.8333, 1.0, 0.1671], ["Ga", 0.6667, 0.1667, 0.1671], ["Ga", 0.8333, 0.5, 0.1671], ["Ga", 0.0, 0.8333, 0.1671], ["Ga", 1.0, 0.3333, 0.1671], ["N", 0.0, 0.5, 0.1809], ["N", 0.1667, 0.8333, 0.1809], ["N", 0.0, 0.0, 0.1809], ["N", 0.1667, 0.3333, 0.1809], ["N", 0.3333, 0.6667, 0.1809], ["N", 0.3333, 0.1667, 0.1809], ["N", 0.5, 0.5, 0.1809], ["N", 0.6667, 0.8333, 0.1809], ["N", 0.5, 0.0, 0.1809], ["N", 0.6667, 0.3333, 0.1809], ["N", 0.8333, 0.6667, 0.1809], ["N", 0.8333, 0.1667, 0.1809], ["Ga", 0.0, 0.5, 0.2229], ["Ga", 0.1667, 0.8333, 0.2229], ["Ga", 0.0, 0.0, 0.2229], ["Ga", 0.1667, 0.3333, 0.2229], ["Ga", 0.3333, 0.6667, 0.2229], ["Ga", 0.3333, 0.1667, 0.2229], ["Ga", 0.5, 0.5, 0.2229], ["Ga", 0.6667, 0.8333, 0.2229], ["Ga", 0.5, 0.0, 0.2229], ["Ga", 0.6667, 0.3333, 0.2229], ["Ga", 0.8333, 0.6667, 0.2229], ["Ga", 0.8333, 0.1667, 0.2229], ["N", 0.1667, 0.6667, 0.2366], ["N", 0.3333, 1.0, 0.2366], ["N", 0.1667, 0.1667, 0.2366], ["N", 0.3333, 0.5, 0.2366], ["N", 0.5, 0.8333, 0.2366], ["N", 0.5, 0.3333, 0.2366], ["N", 0.6667, 0.6667, 0.2366], ["N", 0.8333, 1.0, 0.2366], ["N", 0.6667, 0.1667, 0.2366], ["N", 0.8333, 0.5, 0.2366], ["N", 0.0, 0.8333, 0.2366], ["N", 1.0, 0.3333, 0.2366], ["H", 0.3333, 1.0, 0.2585], ["H", 0.1667, 0.1667, 0.2585], ["H", 0.3333, 0.5, 0.2585], ["H", 0.5, 0.8333, 0.2585], ["H", 0.6667, 0.6667, 0.2585], ["H", 0.6667, 0.1667, 0.2585], ["H", 0.8333, 0.5, 0.2585], ["H", 0.0, 0.8333, 0.2585], ["H", 1.0, 0.3333, 0.2585], ["O", 0.5914, 0.3365, 0.8717], ["O", 0.1424, 0.785, 0.6397], ["O", 0.361, 0.6771, 0.9636], ["O", 0.8249, 0.8741, 0.9302], ["Si", 0.8773, 0.7226, 0.7588], ["Si", 0.9835, 0.3388, 0.9488], ["Si", 0.7323, 0.1577, 0.8766], ["Si", 0.6529, 0.5482, 0.6535], ["O", 0.9385, 0.6676, 0.8272], ["N", 0.724, 0.2375, 0.6958], ["N", 0.0153, 0.0248, 0.6387], ["Si", 0.2086, 0.6549, 0.7684], ["Ta", 0.7416, 0.157, 0.7316], ["N", 0.6661, 0.4391, 0.718], ["O", 0.1707, 0.3601, 0.8787], ["O", 0.3141, 0.6023, 0.6392], ["Si", 0.8164, 0.909, 0.7253], ["Si", 0.5811, 0.9576, 0.8233], ["O", 0.3271, 0.2808, 0.9671], ["N", 0.2847, 0.8903, 0.8948], ["O", 0.334, 0.0913, 0.9241], ["O", 0.9914, 0.1381, 0.7848], ["N", 0.7573, 0.7368, 0.7321], ["O", 0.217, 0.1279, 0.8776], ["O", 0.8689, 0.3188, 0.8667], ["Si", 0.5064, 0.3091, 0.8423], ["O", 0.5613, 0.9318, 0.6797], ["O", 0.8093, 0.0927, 0.8969], ["N", 0.5587, 0.6033, 0.8073], ["O", 0.4736, 0.2214, 0.6865], ["Si", 0.626, 0.3325, 0.9048], ["O", 0.2033, 0.8919, 0.8242], ["O", 0.997, 0.3517, 0.9155], ["O", 0.5513, 0.7655, 0.7629], ["N", 0.626, 0.1769, 0.9049], ["O", 0.957, 0.7039, 0.7296], ["O", 0.5053, 0.3423, 0.9218], ["N", 0.3193, 0.952, 0.6814], ["N", 0.5032, 0.5091, 0.636], ["Ta", 0.7407, 0.6085, 0.8243], ["O", 0.2131, 0.3222, 0.6373], ["O", 0.266, 0.2173, 0.7411], ["Si", 0.1629, 0.1632, 0.6509], ["O", 0.5209, 0.3212, 0.7659], ["N", 0.7786, 0.0078, 0.7493], ["O", 0.1191, 0.4478, 0.6814], ["O", 0.7748, 0.5517, 0.7699], ["Si", 0.643, 0.3327, 0.688], ["O", 0.2631, 0.6251, 0.9123], ["N", 0.6396, 0.0701, 0.8493], ["N", 0.9171, 0.6977, 0.9539], ["N", 0.8209, 0.1533, 0.6501], ["Si", 0.2785, 0.6698, 0.8309], ["O", 0.6353, 0.6093, 0.6843], ["O", 0.5612, 0.9103, 0.9179], ["O", 0.5738, 0.5091, 0.9657], ["Si", 0.078, 0.7515, 0.8084], ["O", 0.7443, 0.2943, 0.7562], ["N", 0.6769, 0.4061, 0.6536], ["N", 0.8174, 0.8091, 0.7847], ["O", 0.3433, 0.039, 0.776], ["O", 0.1674, 0.0725, 0.8016], ["Si", 0.145, 0.2035, 0.8015], ["O", 0.0592, 0.9085, 0.9113], ["O", 0.6355, 0.4094, 0.8212], ["O", 0.0303, 0.8549, 0.6813], ["Si", 0.3543, 0.4874, 0.649], ["Si", 0.4293, 0.6318, 0.7463], ["Si", 0.406, 0.1019, 0.6625], ["O", 0.9496, 0.4347, 0.6401], ["Si", 0.2246, 0.2668, 0.8613], ["O", 0.9898, 0.9983, 0.7313], ["O", 0.0412, 0.981, 0.9641], ["N", 0.8713, 0.1749, 0.9585], ["Si", 0.1952, 0.7133, 0.8935], ["Ta", 0.9198, 0.3406, 0.6745], ["N", 0.3033, 0.3487, 0.7896], ["Si", 0.4353, 0.9716, 0.7656], ["Ta", 0.1025, 0.1911, 0.722], ["N", 0.8023, 0.6902, 0.6399], ["N", 0.5253, 0.0152, 0.7333], ["O", 0.6629, 0.9169, 0.9686], ["O", 0.4746, 0.0228, 0.9606], ["O", 0.5317, 0.9993, 0.7929], ["O", 0.767, 0.4519, 0.9202], ["N", 0.3706, 0.6697, 0.7145], ["Si", 0.7185, 0.9895, 0.6647], ["Si", 0.1552, 0.8246, 0.6727], ["O", 0.9218, 0.4893, 0.6984], ["N", 0.0287, 0.6063, 0.9051], ["Si", 0.6797, 0.401, 0.7534], ["Si", 0.024, 0.6164, 0.7184], ["Si", 0.2177, 0.0078, 0.8998], ["O", 0.0842, 0.5706, 0.7455], ["O", 0.5031, 0.0951, 0.6378], ["Si", 0.2916, 0.0427, 0.8086], ["O", 0.3745, 0.4795, 0.9302], ["Si", 0.3928, 0.3507, 0.7586], ["Si", 0.8391, 0.9867, 0.7836], ["O", 0.1532, 0.1754, 0.6849], ["O", 0.4347, 0.8065, 0.831], ["Ta", 0.7503, 0.9931, 0.9327], ["N", 0.1713, 0.6665, 0.8027], ["O", 0.3519, 0.4616, 0.6828], ["N", 0.7025, 0.9202, 0.8082], ["N", 0.4798, 0.5112, 0.7397], ["Si", 0.2928, 0.5576, 0.9401], ["O", 0.2959, 0.534, 0.8269], ["O", 0.7025, 0.8737, 0.6403], ["O", 0.1523, 0.4169, 0.96], ["Si", 0.6347, 0.5777, 0.7184], ["Si", 0.4456, 0.3988, 0.9458], ["Ta", 0.8853, 0.8622, 0.6611], ["N", 0.3888, 0.3676, 0.8457], ["Si", 0.9175, 0.568, 0.9325], ["Si", 0.3947, 0.4736, 0.817], ["O", 0.7179, 0.6439, 0.8592], ["Si", 0.2534, 0.5005, 0.7021], ["O", 0.114, 0.2236, 0.8344], ["O", 0.3119, 0.814, 0.7537], ["O", 0.949, 0.4673, 0.9594], ["Ta", 0.4106, 0.8681, 0.7057], ["Ta", 0.05, 0.4406, 0.8799], ["N", 0.1777, 0.6304, 0.8611], ["O", 0.4167, 0.1506, 0.8293], ["Si", 0.9622, 0.863, 0.9397], ["O", 0.302, 0.5805, 0.7691], ["O", 0.2964, 0.1387, 0.6426], ["O", 0.1607, 0.7183, 0.6973], ["O", 0.1899, 0.3918, 0.7286], ["O", 0.0296, 0.7788, 0.7775], ["N", 0.8016, 0.9366, 0.6895], ["Si", 0.6383, 0.7595, 0.7911], ["O", 0.9345, 0.2192, 0.7127], ["Ta", 0.462, 0.0115, 0.9207]]}, "structure_after_r2scan": {"lattice_angstrom": [[9.567, 5.524, 0.0], [-9.567, 5.524, 0.0], [0.0, 0.0, 46.615]], "sites_fractional": [["Ga", 0.994, 0.4922, 0.6033], ["Ga", 0.1606, 0.8236, 0.6016], ["Ga", 0.9969, 0.9985, 0.5985], ["Ga", 0.167, 0.331, 0.597], ["Ga", 0.329, 0.6591, 0.6019], ["Ga", 0.3335, 0.1623, 0.5992], ["Ga", 0.5015, 0.4995, 0.5969], ["Ga", 0.6662, 0.8338, 0.6013], ["Ga", 0.5005, 0.0096, 0.6026], ["Ga", 0.6678, 0.3371, 0.6111], ["Ga", 0.8319, 0.6683, 0.601], ["Ga", 0.831, 0.1625, 0.6083], ["N", 0.1619, 0.6577, 0.5884], ["N", 0.3272, 0.9926, 0.588], ["N", 0.1684, 0.1638, 0.5862], ["N", 0.3321, 0.4975, 0.5852], ["N", 0.4959, 0.8353, 0.5905], ["N", 0.503, 0.3272, 0.5889], ["N", 0.6668, 0.6708, 0.5858], ["N", 0.8307, 0.002, 0.5877], ["N", 0.6724, 0.1745, 0.591], ["N", 0.8288, 0.4978, 0.59], ["N", 0.9999, 0.8316, 0.5872], ["N", 0.9963, 0.3256, 0.5891], ["Ga", 0.1654, 0.6645, 0.5466], ["Ga", 0.3325, 0.9981, 0.5461], ["Ga", 0.1671, 0.1661, 0.5449], ["Ga", 0.3333, 0.5004, 0.5446], ["Ga", 0.4995, 0.834, 0.5472], ["Ga", 0.5024, 0.3318, 0.5466], ["Ga", 0.6679, 0.6686, 0.5451], ["Ga", 0.8323, 0.0017, 0.5464], ["Ga", 0.6695, 0.1702, 0.5485], ["Ga", 0.8314, 0.4984, 0.5477], ["Ga", 0.9998, 0.8324, 0.5458], ["Ga", 0.9974, 0.3314, 0.5469], ["N", 0.0, 0.5, 0.5325], ["N", 0.1667, 0.8333, 0.5325], ["N", 0.0, 0.0, 0.5325], ["N", 0.1667, 0.3333, 0.5325], ["N", 0.3333, 0.6667, 0.5325], ["N", 0.3333, 0.1667, 0.5325], ["N", 0.5, 0.5, 0.5325], ["N", 0.6667, 0.8333, 0.5325], ["N", 0.5, 0.0, 0.5325], ["N", 0.6667, 0.3333, 0.5325], ["N", 0.8333, 0.6667, 0.5325], ["N", 0.8333, 0.1667, 0.5325], ["Ga", 0.0, 0.5, 0.4905], ["Ga", 0.1667, 0.8333, 0.4905], ["Ga", 0.0, 0.0, 0.4905], ["Ga", 0.1667, 0.3333, 0.4905], ["Ga", 0.3333, 0.6667, 0.4905], ["Ga", 0.3333, 0.1667, 0.4905], ["Ga", 0.5, 0.5, 0.4905], ["Ga", 0.6667, 0.8333, 0.4905], ["Ga", 0.5, 0.0, 0.4905], ["Ga", 0.6667, 0.3333, 0.4905], ["Ga", 0.8333, 0.6667, 0.4905], ["Ga", 0.8333, 0.1667, 0.4905], ["N", 0.1667, 0.6667, 0.4767], ["N", 0.3333, 1.0, 0.4767], ["N", 0.1667, 0.1667, 0.4767], ["N", 0.3333, 0.5, 0.4767], ["N", 0.5, 0.8333, 0.4767], ["N", 0.5, 0.3333, 0.4767], ["N", 0.6667, 0.6667, 0.4767], ["N", 0.8333, 1.0, 0.4767], ["N", 0.6667, 0.1667, 0.4767], ["N", 0.8333, 0.5, 0.4767], ["N", 0.0, 0.8333, 0.4767], ["N", 1.0, 0.3333, 0.4767], ["Ga", 0.1667, 0.6667, 0.4348], ["Ga", 0.3333, 1.0, 0.4348], ["Ga", 0.1667, 0.1667, 0.4348], ["Ga", 0.3333, 0.5, 0.4348], ["Ga", 0.5, 0.8333, 0.4348], ["Ga", 0.5, 0.3333, 0.4348], ["Ga", 0.6667, 0.6667, 0.4348], ["Ga", 0.8333, 1.0, 0.4348], ["Ga", 0.6667, 0.1667, 0.4348], ["Ga", 0.8333, 0.5, 0.4348], ["Ga", 0.0, 0.8333, 0.4348], ["Ga", 1.0, 0.3333, 0.4348], ["N", 0.0, 0.5, 0.421], ["N", 0.1667, 0.8333, 0.421], ["N", 0.0, 0.0, 0.421], ["N", 0.1667, 0.3333, 0.421], ["N", 0.3333, 0.6667, 0.421], ["N", 0.3333, 0.1667, 0.421], ["N", 0.5, 0.5, 0.421], ["N", 0.6667, 0.8333, 0.421], ["N", 0.5, 0.0, 0.421], ["N", 0.6667, 0.3333, 0.421], ["N", 0.8333, 0.6667, 0.421], ["N", 0.8333, 0.1667, 0.421], ["Ga", 0.0, 0.5, 0.379], ["Ga", 0.1667, 0.8333, 0.379], ["Ga", 0.0, 0.0, 0.379], ["Ga", 0.1667, 0.3333, 0.379], ["Ga", 0.3333, 0.6667, 0.379], ["Ga", 0.3333, 0.1667, 0.379], ["Ga", 0.5, 0.5, 0.379], ["Ga", 0.6667, 0.8333, 0.379], ["Ga", 0.5, 0.0, 0.379], ["Ga", 0.6667, 0.3333, 0.379], ["Ga", 0.8333, 0.6667, 0.379], ["Ga", 0.8333, 0.1667, 0.379], ["N", 0.1667, 0.6667, 0.3653], ["N", 0.3333, 1.0, 0.3653], ["N", 0.1667, 0.1667, 0.3653], ["N", 0.3333, 0.5, 0.3653], ["N", 0.5, 0.8333, 0.3653], ["N", 0.5, 0.3333, 0.3653], ["N", 0.6667, 0.6667, 0.3653], ["N", 0.8333, 1.0, 0.3653], ["N", 0.6667, 0.1667, 0.3653], ["N", 0.8333, 0.5, 0.3653], ["N", 0.0, 0.8333, 0.3653], ["N", 1.0, 0.3333, 0.3653], ["H", 0.3333, 1.0, 0.3434], ["H", 0.1667, 0.1667, 0.3434], ["H", 0.3333, 0.5, 0.3434], ["H", 0.5, 0.8333, 0.3434], ["H", 0.6667, 0.6667, 0.3434], ["H", 0.6667, 0.1667, 0.3434], ["H", 0.8333, 0.5, 0.3434], ["H", 0.0, 0.8333, 0.3434], ["H", 1.0, 0.3333, 0.3434], ["Ga", 0.9956, 0.499, 0.0004], ["Ga", 0.168, 0.8385, 0.0053], ["Ga", 0.0025, 0.9992, 0.0012], ["Ga", 0.1768, 0.3379, 0.9979], ["Ga", 0.3374, 0.668, 0.0019], ["Ga", 0.3315, 0.1768, 0.9981], ["Ga", 0.5115, 0.5061, 0.0014], ["Ga", 0.6651, 0.8416, 0.0018], ["Ga", 0.5083, 0.9964, 0.9963], ["Ga", 0.6659, 0.3313, 0.0061], ["Ga", 0.8396, 0.6707, 0.9939], ["Ga", 0.8358, 0.1596, 0.9979], ["N", 0.1644, 0.6665, 0.0127], ["N", 0.3354, 0.0074, 0.0121], ["N", 0.1647, 0.1689, 0.0141], ["N", 0.3393, 0.5006, 0.0138], ["N", 0.4943, 0.834, 0.0162], ["N", 0.5016, 0.3327, 0.0152], ["N", 0.6781, 0.678, 0.0125], ["N", 0.8395, 0.0018, 0.0151], ["N", 0.6704, 0.1657, 0.0128], ["N", 0.8315, 0.5038, 0.0128], ["N", 0.9981, 0.8288, 0.0146], ["N", 0.0046, 0.3364, 0.0127], ["Ga", 0.1665, 0.6659, 0.0559], ["Ga", 0.3355, 0.003, 0.0549], ["Ga", 0.1662, 0.1674, 0.0555], ["Ga", 0.3333, 0.4988, 0.0556], ["Ga", 0.4995, 0.8342, 0.0566], ["Ga", 0.4986, 0.3326, 0.0566], ["Ga", 0.6698, 0.6695, 0.0548], ["Ga", 0.8346, 0.0008, 0.056], ["Ga", 0.6672, 0.1643, 0.0554], ["Ga", 0.8341, 0.5028, 0.0557], ["Ga", 0.998, 0.8324, 0.056], ["Ga", 0.0007, 0.3326, 0.0547], ["N", 0.0, 0.5, 0.0694], ["N", 0.1667, 0.8333, 0.0694], ["N", 0.0, 0.0, 0.0694], ["N", 0.1667, 0.3333, 0.0694], ["N", 0.3333, 0.6667, 0.0694], ["N", 0.3333, 0.1667, 0.0694], ["N", 0.5, 0.5, 0.0694], ["N", 0.6667, 0.8333, 0.0694], ["N", 0.5, 0.0, 0.0694], ["N", 0.6667, 0.3333, 0.0694], ["N", 0.8333, 0.6667, 0.0694], ["N", 0.8333, 0.1667, 0.0694], ["Ga", 0.0, 0.5, 0.1114], ["Ga", 0.1667, 0.8333, 0.1114], ["Ga", 0.0, 0.0, 0.1114], ["Ga", 0.1667, 0.3333, 0.1114], ["Ga", 0.3333, 0.6667, 0.1114], ["Ga", 0.3333, 0.1667, 0.1114], ["Ga", 0.5, 0.5, 0.1114], ["Ga", 0.6667, 0.8333, 0.1114], ["Ga", 0.5, 0.0, 0.1114], ["Ga", 0.6667, 0.3333, 0.1114], ["Ga", 0.8333, 0.6667, 0.1114], ["Ga", 0.8333, 0.1667, 0.1114], ["N", 0.1667, 0.6667, 0.1252], ["N", 0.3333, 1.0, 0.1252], ["N", 0.1667, 0.1667, 0.1252], ["N", 0.3333, 0.5, 0.1252], ["N", 0.5, 0.8333, 0.1252], ["N", 0.5, 0.3333, 0.1252], ["N", 0.6667, 0.6667, 0.1252], ["N", 0.8333, 1.0, 0.1252], ["N", 0.6667, 0.1667, 0.1252], ["N", 0.8333, 0.5, 0.1252], ["N", 0.0, 0.8333, 0.1252], ["N", 1.0, 0.3333, 0.1252], ["Ga", 0.1667, 0.6667, 0.1671], ["Ga", 0.3333, 1.0, 0.1671], ["Ga", 0.1667, 0.1667, 0.1671], ["Ga", 0.3333, 0.5, 0.1671], ["Ga", 0.5, 0.8333, 0.1671], ["Ga", 0.5, 0.3333, 0.1671], ["Ga", 0.6667, 0.6667, 0.1671], ["Ga", 0.8333, 1.0, 0.1671], ["Ga", 0.6667, 0.1667, 0.1671], ["Ga", 0.8333, 0.5, 0.1671], ["Ga", 0.0, 0.8333, 0.1671], ["Ga", 1.0, 0.3333, 0.1671], ["N", 0.0, 0.5, 0.1809], ["N", 0.1667, 0.8333, 0.1809], ["N", 0.0, 0.0, 0.1809], ["N", 0.1667, 0.3333, 0.1809], ["N", 0.3333, 0.6667, 0.1809], ["N", 0.3333, 0.1667, 0.1809], ["N", 0.5, 0.5, 0.1809], ["N", 0.6667, 0.8333, 0.1809], ["N", 0.5, 0.0, 0.1809], ["N", 0.6667, 0.3333, 0.1809], ["N", 0.8333, 0.6667, 0.1809], ["N", 0.8333, 0.1667, 0.1809], ["Ga", 0.0, 0.5, 0.2229], ["Ga", 0.1667, 0.8333, 0.2229], ["Ga", 0.0, 0.0, 0.2229], ["Ga", 0.1667, 0.3333, 0.2229], ["Ga", 0.3333, 0.6667, 0.2229], ["Ga", 0.3333, 0.1667, 0.2229], ["Ga", 0.5, 0.5, 0.2229], ["Ga", 0.6667, 0.8333, 0.2229], ["Ga", 0.5, 0.0, 0.2229], ["Ga", 0.6667, 0.3333, 0.2229], ["Ga", 0.8333, 0.6667, 0.2229], ["Ga", 0.8333, 0.1667, 0.2229], ["N", 0.1667, 0.6667, 0.2366], ["N", 0.3333, 1.0, 0.2366], ["N", 0.1667, 0.1667, 0.2366], ["N", 0.3333, 0.5, 0.2366], ["N", 0.5, 0.8333, 0.2366], ["N", 0.5, 0.3333, 0.2366], ["N", 0.6667, 0.6667, 0.2366], ["N", 0.8333, 1.0, 0.2366], ["N", 0.6667, 0.1667, 0.2366], ["N", 0.8333, 0.5, 0.2366], ["N", 0.0, 0.8333, 0.2366], ["N", 1.0, 0.3333, 0.2366], ["H", 0.3333, 1.0, 0.2585], ["H", 0.1667, 0.1667, 0.2585], ["H", 0.3333, 0.5, 0.2585], ["H", 0.5, 0.8333, 0.2585], ["H", 0.6667, 0.6667, 0.2585], ["H", 0.6667, 0.1667, 0.2585], ["H", 0.8333, 0.5, 0.2585], ["H", 0.0, 0.8333, 0.2585], ["H", 1.0, 0.3333, 0.2585], ["O", 0.5858, 0.332, 0.871], ["O", 0.1374, 0.7791, 0.6398], ["O", 0.3582, 0.6781, 0.9637], ["O", 0.8075, 0.8702, 0.9327], ["Si", 0.8682, 0.7166, 0.7591], ["Si", 0.9778, 0.3408, 0.9483], ["Si", 0.7196, 0.1526, 0.8762], ["Si", 0.6479, 0.5439, 0.6539], ["O", 0.9284, 0.6616, 0.8271], ["N", 0.7177, 0.2317, 0.6958], ["N", 0.0113, 0.02, 0.6389], ["Si", 0.2005, 0.6492, 0.7683], ["Ta", 0.7325, 0.1508, 0.7319], ["N", 0.6601, 0.4343, 0.7182], ["O", 0.161, 0.3556, 0.8789], ["O", 0.3088, 0.5966, 0.6391], ["Si", 0.8118, 0.9044, 0.7255], ["Si", 0.57, 0.9503, 0.8235], ["O", 0.3204, 0.2838, 0.9675], ["N", 0.2711, 0.8874, 0.8951], ["O", 0.3157, 0.0841, 0.9252], ["O", 0.981, 0.1325, 0.7856], ["N", 0.7513, 0.732, 0.7321], ["O", 0.2067, 0.1246, 0.878], ["O", 0.8585, 0.3117, 0.8661], ["Si", 0.4974, 0.3051, 0.842], ["O", 0.5562, 0.9253, 0.6809], ["O", 0.796, 0.088, 0.8975], ["N", 0.5489, 0.5983, 0.8074], ["O", 0.4686, 0.2161, 0.6864], ["Si", 0.6163, 0.3307, 0.9044], ["O", 0.1931, 0.8862, 0.8242], ["O", 0.9852, 0.3516, 0.9151], ["O", 0.5429, 0.7603, 0.7627], ["N", 0.616, 0.1747, 0.9051], ["O", 0.9477, 0.696, 0.7298], ["O", 0.4916, 0.3379, 0.9206], ["N", 0.3148, 0.9452, 0.6813], ["N", 0.4988, 0.5057, 0.6362], ["Ta", 0.7308, 0.6025, 0.8245], ["O", 0.2099, 0.3166, 0.6374], ["O", 0.2597, 0.2118, 0.741], ["Si", 0.1589, 0.1574, 0.6513], ["O", 0.5125, 0.3147, 0.7659], ["N", 0.7721, 0.0028, 0.7492], ["O", 0.1135, 0.4415, 0.6807], ["O", 0.7657, 0.5459, 0.7703], ["Si", 0.6376, 0.328, 0.6884], ["O", 0.2515, 0.6259, 0.913], ["N", 0.6238, 0.0613, 0.8499], ["N", 0.9096, 0.6971, 0.9537], ["N", 0.8141, 0.146, 0.6501], ["Si", 0.2675, 0.6634, 0.8307], ["O", 0.6299, 0.6049, 0.6845], ["O", 0.5464, 0.909, 0.9199], ["O", 0.5683, 0.5057, 0.9649], ["Si", 0.0679, 0.746, 0.8082], ["O", 0.7369, 0.2888, 0.7563], ["N", 0.6717, 0.4017, 0.6538], ["N", 0.8074, 0.804, 0.7848], ["O", 0.332, 0.0319, 0.776], ["O", 0.1576, 0.0674, 0.8016], ["Si", 0.1361, 0.1987, 0.8016], ["O", 0.0422, 0.9061, 0.9109], ["O", 0.6256, 0.4042, 0.8206], ["O", 0.0262, 0.8507, 0.6812], ["Si", 0.3493, 0.4823, 0.6493], ["Si", 0.4213, 0.6255, 0.7464], ["Si", 0.4023, 0.0959, 0.6627], ["O", 0.9409, 0.4257, 0.6398], ["Si", 0.2167, 0.2634, 0.8614], ["O", 0.9849, 0.9926, 0.7318], ["O", 0.0324, 0.9799, 0.9639], ["N", 0.8676, 0.1764, 0.9582], ["Si", 0.183, 0.7102, 0.8932], ["Ta", 0.9131, 0.3331, 0.6748], ["N", 0.2945, 0.3436, 0.7897], ["Si", 0.4266, 0.9673, 0.7658], ["Ta", 0.0961, 0.1851, 0.7221], ["N", 0.7983, 0.6851, 0.6401], ["N", 0.5178, 0.0127, 0.7336], ["O", 0.6505, 0.9357, 0.9711], ["O", 0.469, 0.0378, 0.9611], ["O", 0.5222, 0.9943, 0.7931], ["O", 0.7545, 0.4483, 0.921], ["N", 0.3618, 0.6626, 0.7144], ["Si", 0.7122, 0.9827, 0.6653], ["Si", 0.1504, 0.8187, 0.6729], ["O", 0.9162, 0.4838, 0.698], ["N", 0.0158, 0.603, 0.9043], ["Si", 0.6717, 0.3954, 0.7536], ["Si", 0.0156, 0.61, 0.7185], ["Si", 0.2031, 0.0025, 0.9], ["O", 0.0765, 0.5643, 0.7454], ["O", 0.4994, 0.0892, 0.638], ["Si", 0.2814, 0.0369, 0.8085], ["O", 0.3691, 0.4824, 0.9301], ["Si", 0.3849, 0.3453, 0.7589], ["Si", 0.8294, 0.9806, 0.7838], ["O", 0.15, 0.1695, 0.6852], ["O", 0.424, 0.7988, 0.8306], ["Ta", 0.7381, 0.9944, 0.9331], ["N", 0.1606, 0.6602, 0.8025], ["O", 0.3463, 0.4561, 0.683], ["N", 0.6926, 0.9147, 0.8085], ["N", 0.4722, 0.5054, 0.7398], ["Si", 0.2864, 0.5595, 0.9399], ["O", 0.2828, 0.5262, 0.827], ["O", 0.6968, 0.8673, 0.6406], ["O", 0.1468, 0.42, 0.9594], ["Si", 0.6282, 0.5726, 0.7187], ["Si", 0.4378, 0.3986, 0.9451], ["Ta", 0.8801, 0.8568, 0.6615], ["N", 0.3808, 0.3645, 0.8461], ["Si", 0.9075, 0.5664, 0.932], ["Si", 0.3848, 0.469, 0.8171], ["O", 0.7046, 0.6306, 0.8596], ["Si", 0.2456, 0.4935, 0.702], ["O", 0.106, 0.2194, 0.8346], ["O", 0.3054, 0.8088, 0.7534], ["O", 0.9421, 0.4673, 0.9594], ["Ta", 0.4024, 0.8608, 0.7065], ["Ta", 0.0402, 0.4349, 0.8791], ["N", 0.1681, 0.6266, 0.8612], ["O", 0.4066, 0.1463, 0.8293], ["Si", 0.9497, 0.8611, 0.9399], ["O", 0.2939, 0.575, 0.7691], ["O", 0.2927, 0.1329, 0.6427], ["O", 0.1535, 0.7128, 0.6977], ["O", 0.1817, 0.3852, 0.7285], ["O", 0.0206, 0.7749, 0.7775], ["N", 0.7972, 0.9316, 0.6897], ["Si", 0.6287, 0.7544, 0.7912], ["O", 0.9275, 0.2122, 0.712], ["Ta", 0.4495, 0.0134, 0.9211]]}, "definitions": "The barrier for holes is the channel's valence edge less the insulator's, and that for electrons is the insulator's conduction edge less the channel's. By our own rule, the glass's valence edge passes over one filled level for every 20 anions, which in oxides usually puts it 0.2 to 0.7 eV under the highest, and with nitrogen can put it further. Its conduction edge passes over up to as many empty levels that are spread over fewer than ten atoms.", "run_times": ["r²SCAN and HSE06 on the channel's crystal (4 atoms): 11 s on 16 vCPUs (Intel Xeon).", "melt, quench and vibrations of the glass with PET-MAD, 6 runs (113 atoms): 2,374 to 2,473 s each on 4 vCPUs (AMD EPYC).", "r²SCAN relaxation of the glass in the DFT code, 6 runs (113 atoms): 120 to 765 s each on 16 vCPUs (AMD EPYC, Intel Xeon).", "levels of the glass in the DFT code, once with HSE06 and twice with dielectric-dependent PBE0, 6 runs (113 atoms): 198 to 462 s each on 16 vCPUs (AMD EPYC, Intel Xeon).", "melt and quench of the insulator on the channel with PET-MAD, 10 runs (303 atoms): 1,534 to 1,923 s each on 16 vCPUs (AMD EPYC, Intel Xeon).", "r²SCAN relaxation of the stack in the DFT code, 10 runs (393 atoms): 356 to 1,031 s each on 16 vCPUs (AMD EPYC, Intel Xeon)."]}